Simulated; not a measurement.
{"material": "amorphous Sn₇₃Zn₂₇ oxide", "nominal_atomic_percent": {"O": 63.37, "Sn": 26.74, "Zn": 9.89}, "how_its_cells_were_made": "The learned potential PET-MAD-S 1.6 cooled 6 melts of about 101 atoms (starting temperature 3300 to 3800 K) at 73 to 85 K/ps, with its pressure corrected to DFT's, to 45% of their starting temperature, and then to 300 K in a few ps. VASP, in r²SCAN+rVV10 without spin, then relaxed each glass's atoms and volume at 0 K. Springs kept the hot anions from pairing. So fast a quench leaves more disorder than a real glass has, and the composition may really crystallise or unmix.", "cell": "Number 1 of 6. One cell's values scatter about the glass's.", "atoms_in_the_cell": {"O": 64, "Sn": 27, "Zn": 10}, "structure": {"method": "A learned potential's quench, last relaxed in r²SCAN+rVV10 by our DFT code.", "cubic_cell_side_angstrom": 10.826, "positions_angstrom": {"O": [[5.32, 10.09, 4.44], [3.14, 4.07, 1.05], [5.23, 2.26, 1.13], [9.82, 3.27, 2.63], [4.42, 3.35, 9.13], [7.47, 4.12, 2.29], [8.24, 1.28, 5.37], [5.14, 1.82, 3.91], [2.96, 9.29, 4.11], [5.78, 2.69, 6.68], [4.87, 8.49, 10.06], [3.3, 7.28, 2.13], [5.33, 7.9, 7.47], [10.8, 7.33, 5.94], [0.72, 2.19, 5.18], [9.42, 4.87, 10.64], [2.02, 3.7, 3.42], [3.39, 0.55, 6.61], [7.99, 7.88, 7.68], [7.39, 1.92, 8.64], [8.07, 9.88, 9.52], [4.98, 10.28, 1.65], [2.95, 1.07, 10.73], [2.25, 6.05, 4.58], [3.55, 5.69, 8.19], [9.07, 6.37, 2.94], [8.7, 8.97, 1.85], [2.31, 6.82, 10.08], [4.73, 4.72, 3.1], [10.2, 10.44, 0.38], [0.98, 10.22, 5.7], [7.86, 1.39, 1.16], [5.28, 0.46, 9.48], [5.38, 5.49, 5.73], [3.59, 3.62, 5.87], [2.42, 8.32, 6.88], [5.05, 5.6, 10.81], [6.52, 10.52, 7.08], [0.96, 4.32, 7.18], [7.08, 8.16, 4.92], [9.2, 3.95, 7.7], [9.97, 2.13, 10.12], [0.72, 8.36, 3.16], [2.08, 9.7, 0.94], [2.9, 9.62, 9.03], [1.29, 4.16, 9.71], [9.81, 1.47, 7.39], [6.66, 5.26, 8.01], [1.31, 1.22, 8.67], [10.51, 4.63, 4.91], [1.02, 2.04, 1.25], [7.1, 3.77, 10.57], [8.4, 5.93, 5.68], [6.0, 7.54, 2.33], [10.52, 0.44, 3.43], [10.73, 7.72, 0.04], [0.05, 9.65, 8.37], [1.11, 5.84, 1.44], [7.42, 3.65, 4.97], [9.14, 9.72, 5.81], [10.29, 6.54, 8.42], [2.52, 1.03, 3.18], [7.54, 10.66, 3.32], [7.68, 7.21, 10.55]], "Sn": [[0.65, 2.24, 3.14], [5.93, 2.27, 10.01], [2.84, 5.37, 2.6], [8.76, 4.65, 3.82], [10.08, 5.5, 6.69], [10.19, 0.62, 5.53], [0.28, 5.84, 10.23], [3.29, 4.91, 10.09], [1.51, 7.81, 1.33], [8.75, 3.25, 0.85], [9.01, 8.69, 10.76], [7.77, 7.76, 3.08], [4.88, 4.41, 7.44], [0.95, 0.66, 10.66], [9.81, 8.46, 7.28], [7.18, 10.22, 5.28], [1.65, 7.97, 4.98], [3.99, 10.21, 10.7], [7.87, 2.64, 6.82], [1.81, 10.32, 7.52], [3.59, 7.73, 8.49], [5.38, 3.7, 4.66], [6.76, 6.76, 6.53], [1.71, 4.13, 5.35], [3.7, 0.34, 4.66], [0.11, 2.9, 8.46], [6.19, 0.93, 2.34]], "Zn": [[5.08, 0.86, 7.52], [4.59, 8.67, 3.03], [5.83, 7.3, 0.42], [5.77, 4.48, 1.41], [8.86, 0.73, 9.18], [3.17, 2.18, 1.47], [7.7, 5.48, 9.65], [6.55, 9.15, 8.52], [9.14, 0.07, 2.08], [1.43, 10.18, 2.93]]}}, "density": {"method": "The volume that VASP's r²SCAN+rVV10 gave after the learned potential's quench.", "known_error": "It was 4% from the measured density (root mean square) in 45 oxide glasses and dense films.", "g_per_cm3": 6.39}, "thermal_conductivity": {"method": "Calculated by the harmonic theory of Allen and Feldman, in r²SCAN+rVV10 without spin, by our plane-wave PAW DFT code. That relaxed the cell's atoms again at its volume, to 0.003 eV/Å, and found its force constants by perturbation theory, at 500 eV and Γ. They were interpolated to 4×4×4 wavevectors, with the long-ranged forces of the Born charges. A mode's diffusivity sums its couplings to the others by the heat flux, and we gave that sum's delta function a Gaussian's standard deviation of 1 meV, which is four spacings of the lower half of the modes. The modes have Bose–Einstein statistics, and the structure is frozen at every temperature. Anharmonicity, the long free paths of sound waves, any electrons' heat and a film's interfaces are left out.", "known_error": "It usually reads low, and it failed its check on films. For about 55 bulk oxide glasses at room temperature, it gave a median 0.8 of the measured value, and 0.65 to 1.1 for eight in ten. About a quarter of those were measured as diffusivities, which we multiplied by our own heat capacities. For 19 oxide and nitride films the median was 0.8 too, but that range was 0.5 to 1.6, and it predicted the changes between one laboratory's films no better than assuming none. In–Zn and In–Ga–Zn oxides read 0.45 to 0.75, and no oxide of Hf or Zr could be checked. Other temperatures are nearly unchecked, and the cold values can be much lower still, as Si₃N₄'s was at 100 K.", "at_300_k_w_per_m_k": 0.833, "along_x_y_and_z_at_300_k_w_per_m_k": [0.825, 0.82, 0.853], "by_temperature_w_per_m_k": {"100 K": 0.456, "150 K": 0.606, "200 K": 0.709, "250 K": 0.782, "300 K": 0.833, "400 K": 0.895, "500 K": 0.929, "600 K": 0.949}}, "dielectric_response": {"method": "Perturbation theory in r²SCAN+rVV10 by our DFT code, on a shifted 2×2×2 mesh, with the ions' part from the harmonic modes at Γ. One soft mode can dominate that part in a cell.", "known_error": "These weren't themselves checked against measurements. In 356 oxide cells both constants were a median 2% above those of a method in VASP, whose static constant erred by about 25% against measured oxides. That one was 1.6 to 1.8 times too high for five of nine films with much La or Zr, and only 0.4 to 0.6 of the four highest measured constants, those of Nb₂O₅, SrTa₂O₆, LaLuO₃ and a bismuth borate.", "electronic_dielectric_constant": 4.32, "static_dielectric_constant": 18.7, "mean_born_charges_e": {"O": -2.07, "Sn": 4.08, "Zn": 2.26}}, "run_times": ["r²SCAN+rVV10 relaxation, perturbation theory with a field and Allen–Feldman sums in our DFT code (101 atoms): 752 s on 16 vCPUs (AMD EPYC)."]}